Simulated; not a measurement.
{"formula": "MgHgTe2", "space_group": "Pmn2_1", "property": "electronic permittivity and Born charges", "method": {"name": "HSE06 perturbation theory, with the ions held, on the structure from r²SCAN+rVV10", "program": "dft", "known_error": "In our tests of HSE06 on 19 crystals without moments, the electronic permittivity was typically 2% from the measured one, and at worst 35% too low."}, "notes": ["The indices and the reflectance, at normal incidence, hold well below the gap and above the vibrations, and the polarisability is by Clausius and Mossotti's relation. A single permittivity is a mean over directions, and the single index and the reflectance follow from the mean electronic permittivity. The principal indices are listed lowest first, and the birefringence is their spread.", "Tensors have x along a and y in the plane of a and b, and a Born tensor is that of the atom at its site's listed position, with a row for each direction of the field. An element's sites are numbered in the structure's order.", "The structure's stability wasn't tested in HSE06.", "The values leave out spin–orbit coupling.", "The remaining notes are on the crystal's structure and ground state.", "Without spin–orbit coupling, a narrow gap in r²SCAN+rVV10 of a compound of Sb, Te, Hg or Tl can be too wide as well as too narrow.", "With spin–orbit coupling a gap in r²SCAN+rVV10 is usually too narrow, so it needn't be nearer the real one than the gap without."], "caution": "Some of these results are doubtful; see the notes after them.", "structure": {"cell": {"a": 4.598, "b": 9.135, "c": 6.483}, "sites": [["Mg", "2a", 0, 0.1231, 0], ["Hg", "2a", 0, 0.6255, 0.0043], ["Te", "2a", 0, 0.3714, 0.2505], ["Te", "2a", 0, 0.8793, 0.2586]], "relaxed_in": "r²SCAN+rVV10", "starting_structure": "a calculated one from the Alexandria database"}, "values": {"electronic_permittivity": 7.34, "refractive_index": 2.71, "principal_refractive_indices": [2.675, 2.682, 2.768], "birefringence": 0.092, "reflectance_below_the_gap": 0.212, "electronic_polarisability_Å3_per_formula_unit": 22.1, "electronic_permittivity_tensor": [[7.66, 0, 0], [0, 7.16, 0], [0, 0, 7.19]], "born_charges_e": [{"site": "Mg", "mean": 1.96, "tensor": [[1.8, 0, 0], [0, 2.07, -0.23], [0, 0.38, 2.0]]}, {"site": "Hg", "mean": 2.62, "tensor": [[2.86, 0, 0], [0, 2.47, 0.23], [0, -0.37, 2.54]]}, {"site": "Te1", "mean": -2.36, "tensor": [[-2.61, 0, 0], [0, -2.18, 0.03], [0, -0.12, -2.29]]}, {"site": "Te2", "mean": -2.22, "tensor": [[-2.05, 0, 0], [0, -2.36, -0.11], [0, 0.05, -2.25]]}]}, "ground_state": {"method": "r²SCAN+rVV10", "program": "dft", "energy_above_hull_meV_per_atom": 12, "magnetic_order": "none"}, "notes_on_the_results": {"notes": ["The DFT code puts the error of ε∞ from its k-points at 0.13, or 1.8% of its mean, which is within the 5% that we allow.", "Where the gap without exact exchange is narrow or closed, as it is here, HSE06's electronic permittivity can be far off."]}, "run_times": {"this_property": ["HSE06 single point (8 atoms, 36 k-points): 21 s on 16 vCPUs (AMD EPYC).", "HSE06 DFPT permittivity and Born charges with their ground state (8 atoms, 36 k-points, 1,120-point k-mesh for the field's response in a reduced basis, 12-point k-mesh for the exact exchange in that response): 25 min on 32 vCPUs (Intel Xeon).", "Together these used 13 vCPU-hours."]}}